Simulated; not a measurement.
{"formula": "MnGeAs2", "space_group": "I-42d", "property": "relaxed structure and ground state", "method": {"name": "rVV10", "program": "VASP 6.6.1", "in_general": "The crystal is relaxed with density functional theory in VASP, a plane-wave PAW code, using rVV10, a nonlocal van der Waals functional, with spin. DFT starts from a learned potential's guess (PET-MAD or PET-OMat) where that lies near the starting structure, and from the starting structure too where the guess goes far. A few collinear magnetic orders are tried wherever a moment survives, and the relaxation keeps the starting symmetry unless such an order lowers it. All this is at 0 K, for perfectly ordered crystals, without zero-point energy, spin–orbit coupling or a Hubbard U. VASP gives the energies, forces and stresses, and our own optimiser moves the atoms and the cell, with the stress corrected for the finite cutoff.", "caveats": ["This functional's exchange is a GGA's, which makes a magnetic insulator's gap far too narrow, or closes it. In our test rev-vdW-DF2 gave NiCl₂ 1.0 eV, where HSE06 gave 4.2."]}, "notes": ["This functional's exchange is a GGA's, which makes a magnetic insulator's gap far too narrow, or closes it. In our test rev-vdW-DF2 gave NiCl₂ 1.0 eV, where HSE06 gave 4.2."], "values": {"volume_Å3_per_atom": 23.97, "density_g_per_cm3": 4.8, "formation_energy_eV_per_atom": 0.057, "band_gap_eV": 0.39, "least_direct_gap_eV": 0.57, "magnetic_order": "antiferromagnetic", "net_spin_moment_μB_per_formula_unit": 0.0, "largest_atomic_spin_moment_μB": 3.62}, "structure": {"cell": {"a": 5.842, "c": 11.237}, "sites": [["Mn", "4a", 0, 0, 0], ["Ge", "4b", 0, 0, 0.5], ["As", "8d", 0.2482, 0.25, 0.125]], "relaxed_in": "rVV10", "starting_structure": "a calculated one from the Alexandria database", "before_relaxation": {"space_group": "I-42d", "cell": {"a": 5.791, "c": 11.388}, "sites": [["Mn", "4a", 0, 0, 0], ["Ge", "4b", 0, 0, 0.5], ["As", "8d", 0.2445, 0.25, 0.125]]}}, "notes_on_the_results": {"notes": ["Relaxed MnGeAs₂: space group I-42d, 8 atoms in the primitive cell, 23.97 Å³ per atom, 4.80 g/cm³", "Neighbours: Mn has 4 As at 2.49 Å [MnAs₄ tetrahedron]. Ge has 4 As at 2.50 Å [GeAs₄ tetrahedron]. As has 2 Mn at 2.49 Å and 2 Ge at 2.50 Å.", "Formation energy: 0.057 eV per atom, from antiferromagnetic γ-Mn (space group I4/mmm, not its usual form), Ge (space group Fd-3m) and grey As (space group R-3m).", "Magnetism: antiferromagnetic, with no net moment. Spins are opposed in all of the Mn–Mn pairs at 4.05 Å and in none at 5.84 Å. The spins form alternating (001) layers, 2.8 Å apart. The moments within atomic spheres, whose radii are about 0.4 of each atom's shortest bond and so grow with it, are Mn ±3.62 μB.", "This is the lowest state found from six collinear starts. On the structure relaxed from parallel spins, rougher runs with fewer k-points give the states these energies in meV per Mn, by the share of Mn–Mn pairs that are opposed: this order (all at 4.08 Å and none at 5.79 Å), −51; 3/4 at 4.08 Å and half at 5.79 Å, −46; half at 4.08 Å and none at 5.79 Å, −7.4; parallel, 0. With each relaxed and with the full k-points, this state lies 123 meV per Mn below parallel spins. The list leaves out further states, from +0.7 up. In the list, the states at −46, −7.4 and 0 are metals.", "This order ends lower than in the list, after a relaxation that strains the crystal by up to 2.2% and shifts atoms by up to 0.09 Å.", "Band gap (rVV10): 0.39 eV, indirect, from the zone-boundary point k = (0.5, 0.5, 0.5) to the zone-boundary point k = (0, 0, 1). The least direct gap is 0.57 eV, at Γ. Here k is in the reciprocal axes of the conventional cell."]}, "run_times": {"this_calculation": ["The learned potential PET-OMat, first guess at the structure, which DFT may not use (8 atoms): 14 s on 4 vCPUs (AMD EPYC).", "VASP, rVV10 single point, 6 runs (8 atoms, spin-polarised): from 43 s (3×3×3 k-mesh, light settings) to 3.5 min (5×5×5 k-mesh) on 16 vCPUs, summing to 11 min.", "VASP, rVV10 single point, 4 runs (16 atoms, 64 k-points, spin-polarised, light settings): 2.9 to 5.5 min each on 32 vCPUs, summing to 17 min.", "The learned potential PET-OMat, finite-difference Hessian to precondition DFT's relaxation, 2 runs (8 atoms): 8 to 9 s each on 4 vCPUs (Intel Xeon).", "VASP, rVV10 relaxation, 2 runs (8 atoms, spin-polarised, 6 steps): 8.4 min (75 k-points) and 10 min (5×5×5 k-mesh) on 16 vCPUs.", "VASP, rVV10 single point with band energies (8 atoms, 5×5×5 k-mesh, bands at 117 k-points, spin-polarised): 9.4 min on 16 vCPUs (AMD EPYC).", "Together these used 19 vCPU-hours."]}}